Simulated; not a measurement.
{"formula": "MgCu4ZnIn2", "space_group": "P4/mmm", "property": "optical response and colour of a metal", "method": {"name": "r²SCAN", "program": "dft", "known_error": "In our tests on 21 metals, its reflectance near 633 nm missed the measured one by 4 percentage points in the median, but by 19 to 28 in copper, TiN and AuAl₂, and in an earlier test by 38 in VN."}, "notes": ["The spectrum is that of independent particles, without local fields or spin–orbit coupling. The free electrons' damping isn't calculated, but taken as 0.1 eV. The transitions between bands are smeared by 0.1 eV, and their lifetimes, which would smooth peaks and dips, are left out.", "A reflectance is a flat surface's at normal incidence, and the colour is that of its mirror reflection in daylight. They and ε are means over polarisations. The film is free-standing and has that mean ε, and the sunlight is AM1.5G. The sphere is far smaller than the wavelength, and a value for a range is a mean over photon energy.", "r²SCAN puts the filled d bands of Cu too high, so any transitions from them begin too low, in a true metal by some tenths of an eV.", "The lowest plasmon is taken as the first energy at which ε₁ rises through zero with an ε₂ under 2, or under 5 if that zero is sharp. The strongest peak of energy loss can lie far higher. Over 8 eV ε₁ often grazes zero, so the plasmon can be many eV wide, and another zero could have counted. Its energy hasn't been tested against measurement."], "values": {"unscreened_plasma_energy_of_free_electrons_eV": 7.76, "least_unscreened_plasma_energy_over_polarisations_eV": 7.31, "polarisation_of_plasmon_and_onset": "none, as they are those of the mean ε", "lowest_plasmon_eV": 12.55, "interband_onset_eV": null, "reflectance_percent": {"450 nm": 69, "550 nm": 67, "633 nm": 64, "650 nm": 64}, "permittivity_at_633_nm": {"ε1": -7.4, "ε2": 29}, "interband_ε2": {"0.5 eV": 29, "0.75 eV": 11, "1 eV": 5.1, "1.25 eV": 7.8, "1.5 eV": 19, "2 eV": 28, "3 eV": 14, "5 eV": 5.0}, "plasmonic_quality_−ε1/ε2_at_633_nm": 0.25, "colour_CIELAB": {"L*": 85, "a*": -1, "b*": -2, "C*": 2}, "sunlight_absorbed_by_an_opaque_piece_percent": 28, "daylight_through_a_10_nm_film_percent": 15, "width_of_hyperbolic_range_eV": 0.0, "absorption_of_a_small_sphere_in_water_um2_per_um3": {"400 to 700 nm": 10, "700 to 1350 nm": 5.1}, "mean_interband_ε2_from_800_to_2500_nm": 11}, "structure": {"cell": {"a": 4.385, "c": 6.263}, "sites": [["Mg", "1a", 0, 0, 0], ["Cu", "4i", 0, 0.5, 0.2627], ["Zn", "1d", 0.5, 0.5, 0.5], ["In", "1b", 0, 0, 0.5], ["In", "1c", 0.5, 0.5, 0]], "relaxed_in": "r²SCAN", "starting_structure": "a calculated one from the Open Quantum Materials Database"}, "ground_state": {"method": "r²SCAN", "program": "dft", "energy_above_hull_meV_per_atom": 113, "magnetic_order": "none"}, "notes_on_the_results": {"notes": ["The free electrons' plasma energy is 7.76 eV (8.0 across c and 7.3 along c). The mean ε₁ first rises through zero at 1.50 eV, but with an ε₂ of 21 that is too damped to count as a plasmon. The lowest zero that is sharp, or has little loss, is the plasmon at 12.55 eV.", "Up to 8 eV, the mean ε₂ of the transitions between bands has a local peak of 29 at 1.8 eV. It is already over 1 at 0.3 eV, the lowest energy that is looked at, so no onset is given. A clear window, in which it stays under 1 just above the plasmon, is looked for only where the plasmon lies under 5 eV.", "At 633 nm, depending on the polarisation, it reflects 64% across c and 66% along c, a contrast of 2 points.", "Between 0.5 and 5 eV, a small sphere of it in water absorbs with its most prominent peak at 1.37 eV, where its cross-section for each volume is 9.7 μm² per μm³ and ε is −6.7 + 13i for the polarisation that absorbs most. By 5 eV that cross-section has risen further, to 106. The sphere's plasmon needs ε₁ near −3.5 and a small ε₂.", "From 1.48 eV to 1.67 eV, ε₁ is negative for one polarisation and positive for another. But to count as hyperbolic it has to be larger in size than ε₂ in both, and no such range is 0.05 eV wide. Within that stretch it comes nearest at 1.51 eV, where ε is 1.3 + 20i across c and −1.6 + 25i along c."]}, "run_times": {"this_property": ["r²SCAN single point with independent-particle optics (8 atoms, 490 k-points, 245-point k-mesh for the optics, 101 bands, k·p interpolation between the k-points): 1.8 min on 4 vCPUs (Intel Xeon)."]}}